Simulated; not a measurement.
{"formula": "Cs3CeF6", "space_group": "Fm-3m", "property": "quasiparticle band gap", "method": {"name": "G₀W₀ from r²SCAN, without phonons or spin–orbit coupling", "program": "VASP 6.6.1", "known_error": "In our one test on a compound of trivalent cerium, Ce₂O₃, G₀W₀ lay 0.8 eV under the measured optical gap from r²SCAN, and 0.2 above it from HSE06."}, "notes": ["VASP gives the quasiparticle levels, in the ground state's magnetic order, and our own scripts extrapolate them in k-points and basis and interpolate them between k-points.", "The remaining notes are on the crystal's structure and ground state.", "A real form can lie above another if it is made at high pressure or temperature. DFT can also misrank two forms, as r²SCAN puts rutile above anatase, and hcp Co above bcc.", "r²SCAN+U can choose the wrong magnetic order, or give one to a crystal that really has none."], "caution": "Some of these results are doubtful; see the notes after them.", "structure": {"cell": {"a": 10.177}, "sites": [["Cs", "4a", 0, 0, 0], ["Cs", "8c", 0.25, 0.25, 0.25], ["Ce", "4b", 0.5, 0.5, 0.5], ["F", "24e", 0.2755, 0, 0]], "relaxed_in": "r²SCAN+U (U = 1 eV on Ce)", "starting_structure": "a calculated one from the Materials Project"}, "values": {"band_gap_eV": 2.67, "gap_type": "direct, or nearly so", "valence_top_at": "Γ", "conduction_bottom_at": "Γ", "least_direct_gap_eV": 2.67, "numerical_error_eV": 0.15, "band_gap_with_spin_orbit_eV": null, "band_gap_in_r²SCAN_eV": 0.93, "distance_between_the_two_spins'_valence_tops_eV": 5.88, "distance_between_the_two_spins'_conduction_bottoms_eV": 0.0, "quasiparticle_weight_at_valence_top": 0.73, "quasiparticle_weight_at_conduction_bottom": 0.89}, "ground_state": {"method": "r²SCAN+U", "program": "our DFT code", "energy_above_hull_meV_per_atom": 65, "band_gap_eV": 1.59, "magnetic_order": "ferromagnetic", "kind_of_order_is_decided_in_this_method": false}, "notes_on_the_results": {"notes": ["The f orbitals of Ce are filled as in the ground state, but neither r²SCAN nor G₀W₀ has a U.", "Both edges belong to the majority spin.", "Other k-points, in another valley or along a flat band, lie so near an edge in energy that whether the gap is direct is too close to tell.", "The valence top of the majority spin lies 5.88 eV above the other spin's, and the two spins' conduction bottoms are level. So either spin may have the conduction bottom, whichever is named here.", "By their charge within the atoms' spheres, the states at the top are 96% Ce f, and those at the bottom 4% F s. At the bottom, most of the charge lies between the spheres. At the k-points that were calculated, the lowest empty level with 35% or more of its charge in d orbitals lies 2.62 eV above the bottom. It has 47% in them, with most on Ce. In r²SCAN that margin is 2.09 eV. The bands are mixed, so counting d levels from another share moves G₀W₀'s margin, to 3.19 eV from 50%. In these runs r²SCAN's own gap is 0.93 eV. The electrons' permittivity ε∞, in the RPA on r²SCAN's orbitals, is 2.0 on the finest mesh. The quasiparticles' weights Z are 0.73 at the top and 0.89 at the bottom.", "Convergence: meshes of 4 and 32 k-points, with the screening and the empty bands cut off at 100 eV, put the two edge states 2.53 eV apart. Extrapolating the mesh changes that by 0.00 eV, and extrapolating the basis by +0.13 eV. These steps are numerical, and only their sum is G₀W₀'s gap. The basis's effect was found on a coarse mesh, with cutoffs of up to 330 eV, and carried to these states by a fit on their orbitals. The gap's numerical error is about ±0.15 eV, mostly from the basis.", "Spin–orbit coupling isn't added, since that is set up here only for d shells.", "Spin–orbit coupling on Ce could move the gap by tenths of an eV or more, either way. In our one test against measurement with Ce³⁺, G₀W₀ gave Ce₂O₃ a gap of 1.6 eV from r²SCAN and 2.6 from HSE06, where its optical gap is 2.4 (as listed by Petit et al., 2005, arXiv:cond-mat/0503667).", "The remaining notes are on the crystal's structure and ground state.", "Another structure of this formula, one built by analogy with a form of Cs₃LaBr₆, in space group P2_1/c, lies 55 meV per atom below the crystal.", "The magnetic order is undecided, since the lowest states are too close to rank with confidence. The spins lie 7.2 Å or more apart and hardly couple, so they would be paramagnetic at all but the lowest temperatures."]}, "run_times": {"this_property": ["Our DFT code, r²SCAN+U single point with band energies (10 atoms, 6×6×6 k-mesh, bands at 2 k-points, spin-polarised): 42 s on 4 vCPUs (Intel Xeon)."]}}